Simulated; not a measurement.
{"film": "amorphous In–Zn oxide (In:Zn = 1:2)", "defect": "one added H", "method": "Plane-wave PAW DFT in VASP 6.6.1, with the potentials In_d, Ga_d_GW, Zn, O and H, at 450 eV, in a periodic amorphous cell of about 72 metal atoms, made self-consistent at the one k-point (¼, ¼, ¼). Each run begins with a rough one in PBEsol, which in a charged cell gives a BRMIX warning, as it starts from neutral atoms. Every run is a single point at a structure that r²SCAN relaxed in our DFT code, in a cell that a learned potential had quenched. A defect's structure is a minimum from a search about one site. It needn't be the lowest there, nor its charge the stable one. The cell has one defect for about 100 O, and a uniform background cancels any charge. Its O are matched to the perfect film's by the least movement, which also names any vacant site, and a distance from the defect is from the nearest of that site and its H. r²SCAN and LAK are meta-GGAs, and HSE06 is a screened hybrid. A quadrupole coupling, as NMR sees it, is C_Q = eQV_zz/h, where V_zz is the largest principal value in size of the electric field gradient at the nucleus, with the atoms at rest and no spin. η is that tensor's asymmetry, from 0 to 1, and near 1 the sign of C_Q means little. Q is 2.85783 for ²H, −25.58 for ¹⁷O, 772 for ¹¹⁵In, 107 for ⁷¹Ga and 122 for ⁶⁷Zn, in mb (Pyykkö, Mol. Phys. 116, 1328, 2018), the last good to 8%. The cores are frozen, so their polarisation is left out. The atoms described are any H, any hydroxyl's O, the nearest metal to any H on metal and, where electrons are trapped, the nearby metal or pair of metals whose spheres gain most s electrons in r²SCAN. Beside an H, those must also match the metals that hold the electrons in our DFT code. If that leaves no O or no metal, the most changed one is added, which is that within 4 Å whose 1s level the defect moves most, up or down. In, Ga and Zn count as bonded to O within 2.65, 2.35 and 2.5 Å, and to H within 2.45, 2.2 and 2.25, and H to O within 1.3.", "film's_making": "The film is modelled by 7 cubic, periodic and stoichiometric cells of 156 atoms, with no surface and no hydrogen of their own. A learned potential cooled each from a melt, at 10 K/ps from 1,900 to 700 K, at no pressure. 1 more of this film's cells was dropped for beginning to crystallise. r²SCAN relaxed the cells to zero pressure, though a cube keeps a shear stress of about 1 GPa, and aged them: it put a vacancy (neutral, and +2) or a proton at each O, or a hydride beside each metal atom, relaxed, undid that and relaxed again, and kept any form that was over 0.04 eV lower with no O–O or metal–metal bond. A wider search can still find lower ones. A sputtered or ALD film isn't made so, and its structure may differ.", "known_errors": "Against PySCF's r²SCAN with all electrons in 11 small molecules, the gradients at In, Ga and Zn were on average 10 to 12% too small with the usual potentials, and 2 to 4% with semicore ones, which free the next s and p shells. With either they were about 4% too small at O, and 3% too large at H. In four cells of amorphous InGaZnO₄, semicore potentials raised In's by 10%, Ga's by 9% and Zn's by 4%. No value here is corrected for that. In five defects' cells with the usual potentials, a cutoff of 600 eV or four k-points moved an element's in r²SCAN by under 1% on average. No larger cell was tried, and no second code has repeated a film.", "lab_check": "Against seven measured couplings of Zn, Ga and O in crystalline oxides and hydroxides, r²SCAN's median miss was 20%, which misses our bar of 15%, LAK's 20% and HSE06's 18%. r²SCAN's were 20 to 26% too small at three Ga, 43% at the one Zn, and up to 17% too large at three O. With semicore potentials, which we tried afterwards, its median miss was 18%. We found none at In or H, or in a film.", "series": "Quadrupole couplings: added H atoms in amorphous In–Zn oxide (In:Zn = 1:2)", "cell": {"name": "cell 6, site 135", "atoms_with_no_defect": "In24 Zn48 O84", "side_Å": 12.61, "film's_density_g/cm³": 6.17}, "charge": "+1", "hydrogen_is": "a hydroxyl", "atoms_within_4_Å_of_the_defect_or_described_below,_by_their_numbers_in_this_cell,_xyz_in_Å": "H 156: 0.00 0.00 0.00; O 78: -0.40 0.58 -0.79; O 135: 0.52 -0.83 1.02; Zn 28: 0.42 2.30 -0.41; Zn 42: -2.21 0.80 -0.33; Zn 34: 0.14 -0.60 -2.38; Zn 25: -0.96 -0.83 2.24; In 1: 0.97 -2.44 -0.27; O 107: 1.96 -0.98 -1.62; Zn 44: 2.08 -0.22 1.99; O 106: -2.56 -0.25 1.32; O 113: -0.70 -2.26 -1.72; O 83: 2.33 2.24 -0.53; Zn 39: 3.05 0.55 -1.16; O 142: -0.05 3.34 1.11; O 131: -0.94 1.12 3.36; O 141: 3.63 0.23 0.93; O 126: -2.79 2.39 0.78; O 137: 0.14 3.20 -2.15; O 81: 2.05 1.66 2.83; Zn 57: 0.34 2.61 2.92; O 102: -0.37 0.39 -3.92", "nuclei": [{"nucleus": "²H of atom 156", "is": "a hydroxyl's H", "neighbours_(and_how_many_O_each_metal_has)": "nearest O at 1.060 and 1.42 Å; its O has Zn at 1.89 Å (4 O), Zn at 1.94 Å (4 O), Zn at 2.05 Å (4 O)", "C_Q_MHz": {"r²SCAN": 0.092, "LAK": 0.085, "HSE06": 0.09}, "η": {"r²SCAN": 0.08, "LAK": 0.1, "HSE06": 0.08}}, {"nucleus": "¹⁷O of atom 78", "is": "a hydroxyl's O", "neighbours_(and_how_many_O_each_metal_has)": "Zn at 1.89 Å (4 O), Zn at 1.94 Å (4 O), Zn at 2.05 Å (4 O); H at 1.060 Å", "from_the_defect_Å": 1.06, "in_the_perfect_film": "Zn at 1.83 Å (4 O), Zn at 1.89 Å (4 O), Zn at 1.95 Å (4 O), Zn at 2.13 Å (5 O)", "moved_from_there_Å": 0.78, "in_the_perfect_film_in_r²SCAN": {"C_Q_MHz": 2.29, "η": 0.5}, "C_Q_MHz": {"r²SCAN": -2.44, "LAK": -2.73, "HSE06": -2.46}, "η": {"r²SCAN": 0.25, "LAK": 0.2, "HSE06": 0.26}}, {"nucleus": "⁶⁷Zn of atom 42", "is": "the most changed metal within 4 Å", "neighbours": "O at 1.89, 1.92, 1.99 and 2.03 Å; nearest metal Zn at 2.68 Å", "from_the_defect_Å": 2.38, "in_the_perfect_film": "O at 1.83, 1.96, 1.99 and 2.07 Å; nearest metal Zn at 2.71 Å", "moved_from_there_Å": 0.06, "in_the_perfect_film_in_r²SCAN": {"C_Q_MHz": -28.3, "η": 0.63}, "C_Q_MHz": {"r²SCAN": -21.7, "LAK": -21.8, "HSE06": -22.7}, "η": {"r²SCAN": 0.78, "LAK": 0.79, "HSE06": 0.74}}], "other_atoms_within_4_Å": {"columns": "the atom (and its neighbours), its distance from the defect in Å, C_Q in MHz in the perfect film in r²SCAN, the same here in r²SCAN, LAK and HSE06, and η here in r²SCAN", "rows": ["O 135 (InZn2) 1.42 3.99 2.44 2.18 2.59 0.64", "Zn 28 (4 O) 2.37 27.4 14.2 14.4 14.5 0.45", "Zn 34 (4 O) 2.46 -15.7 -21.3 -21.6 -22.3 0.67", "Zn 25 (4 O) 2.57 33.1 29.9 30.5 30.6 0.45", "In 1 (5 O) 2.64 376 379 372 400 0.08", "O 107 (InZn3) 2.72 -2.05 -1.86 -1.77 -1.90 0.19", "Zn 44 (4 O) 2.88 28.1 26.4 27.0 26.8 0.22", "O 106 (In2Zn2) 2.90 -2.05 -2.36 -2.17 -2.47 0.55", "O 113 (In2Zn2) 2.92 -2.59 -2.65 -2.38 -2.95 0.93", "O 83 (In2Zn2) 3.28 1.52 -1.56 -1.47 -1.73 0.93", "Zn 39 (5 O, was 4 O) 3.31 -22.0 -21.2 -21.7 -22.1 0.70", "O 142 (InZn3) 3.52 1.67 -1.80 -1.72 -1.83 0.94", "O 131 (InZn3) 3.66 -1.29 -1.14 -0.99 -1.30 0.90", "O 141 (InZn3) 3.75 2.65 2.69 2.55 2.81 0.96", "O 126 (In2Zn2) 3.76 2.61 2.61 2.47 2.75 0.71", "O 137 (In2Zn2) 3.86 2.45 2.40 2.24 2.55 0.15", "O 81 (InZn3) 3.86 -2.67 -2.66 -2.48 -2.80 0.65", "Zn 57 (4 O) 3.93 6.0 6.8 6.9 6.9 0.78", "O 102 (InZn3) 3.96 -2.35 -1.82 -1.73 -1.87 0.82"]}, "run_times": ["r²SCAN ground state, with core levels and field gradients, in VASP, 2 runs (156 to 157 atoms): 397 to 524 s each on 16 vCPUs (AMD EPYC, Intel Xeon).", "LAK ground state, with core levels and field gradients, in VASP (157 atoms): 566 s on 16 vCPUs (Intel Xeon).", "HSE06 ground state, with core levels and field gradients, in VASP (157 atoms): 1,998 s on 16 vCPUs (Intel Xeon)."]}